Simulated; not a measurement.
{"formula": "IrSb2", "space_group": "P2_1/c", "property": "point defect", "of": {"defect": "As on Sb's site", "site": ["Sb", "4e", 0.1555, 0.6372, 0.3225]}, "method": {"name": "r²SCAN supercell at one k-point, searched from several starting structures in PBEsol, corrected for its size, and set against HSE06's band edges", "program": "VASP 6.6.1, with our DFT code for the band edges and the permittivity, and pydefect 0.10.1 for the correction", "known_error": "This sort of defect wasn't checked systematically, but donors' levels deeper than 0.1 eV were 0.4 eV from measured ones on average, and anion vacancies' 0.6 eV; formation energies were 0.5 eV off for Schottky and Frenkel pairs, nearly all in halides, and a like calculation of neutral oxygen vacancies was 0.8 eV off."}, "notes": ["An electron that might trap itself beside it wasn't sought. Only the nearest neighbours are listed, so longer bonds may be left out."], "caution": "Some of these results are doubtful; see the notes after them.", "values": {"host_band_gap_eV": 0.76, "stable_charges": [0], "further_charges_may_be_stable": true, "transition_levels": [], "formation_energy_with_fermi_level_at_valence_band_top_eV": {"0": 0.25}, "formation_energy_with_fermi_level_in_mid_gap_eV": 0.25, "growth_for_these_energies": {"favours_the_defect": "most", "chemical_potentials_from_elements_at_0_K_eV": {"As": -0.58, "Sb": -0.31}, "in_equilibrium_with": ["solid IrSbAs from Alexandria"]}}, "structure": {"cell": {"a": 6.647, "b": 6.594, "c": 6.746, "beta": 114.76}, "sites": [["Ir", "4e", 0.2287, 0.0007, 0.21], ["Sb", "4e", 0.1555, 0.6372, 0.3225], ["Sb", "4e", 0.3505, 0.1338, 0.6223]], "relaxed_in": "r²SCAN", "starting_structure": "a calculated one from the Materials Project"}, "ground_state": {"method": "r²SCAN", "program": "our DFT code", "energy_above_hull_meV_per_atom": 0, "magnetic_order": "none"}, "notes_on_the_results": {"notes": ["Charges from +2 to −2 were calculated, in a supercell of 48 atoms whose images lie 9.8 Å apart. There, at one mean-value k-point, away from Γ, VASP relaxed 17 defect structures with PBEsol, and then, with r²SCAN, the best at each charge that the defect held. A relaxation stops, often at its first step in the second functional, once it is predicted to gain under 4 meV more in the first or 8 meV in the second, and that gain is counted. One that runs out of steps may have up to 50 meV left. The size correction (after Kumagai and Oba) uses a static permittivity of 29 to 31 by axis. Of two sites it is on the one that is lowest at a charge of 0, by 0.31 eV in PBEsol. Its other charges were started only there, and on another site its levels may differ.", "Aligned by the mean electrostatic potential, HSE06's valence-band top lies 0.16 eV below r²SCAN's, and its conduction-band bottom 0.04 eV above r²SCAN's, whose gap is 0.55 eV with the supercell's settings. These values leave out spin–orbit coupling, which widens the ground state's gap by 0.04 eV. Unless it is said below, a deep level stays put while those edges move, so its depth changes by that edge's shift.", "At a charge of 0, it has 3 Ir at 2.51 to 2.54 Å and 1 Sb at 2.78 Å, where Sb had 3 Ir at 2.62 Å and 1 Sb at 2.86 Å. At a charge of −2, it has 3 Ir at 2.49 to 2.54 Å and 1 Sb at 2.79 Å, where Sb had 3 Ir at 2.62 Å and 1 Sb at 2.86 Å.", "At a charge of −2, but for the move of the conduction-band bottom to HSE06's, electrons are bound hardly more deeply than in the perfect crystal, if at all, and may lie on the host. So that charge isn't counted. Whether a charge more negative than 0 is stable isn't known, since that turns on an energy that this method can't give.", "These numbers aren't settled, and are only for information. With the Fermi level at the valence-band top, the formation energy came out at 1.71 eV at a charge of −2. Counted from the valence-band top, the runs put the level (0/−2) at 0.73 eV.", "The remaining notes are on the crystal's structure and ground state.", "An estimate puts this formula's other structure higher. It rests on a stored DFT result in ABINIT's r²SCAN, shifted by a fit to the scale of our DFT code's r²SCAN. Only the shift depends on a structure that a learned potential relaxed.", "Without spin–orbit coupling, a narrow gap in r²SCAN of a compound of Sb, Te, Hg or Tl can be too wide as well as too narrow."]}, "run_times": {"this_property": ["Our DFT code, r²SCAN single point (12 atoms, 32 k-points): 9 s on 4 vCPUs (AMD EPYC).", "Our DFT code, HSE06 single point with band energies (12 atoms, 64 k-points, bands at 8 k-points): 5.0 min on 16 vCPUs (AMD EPYC).", "Our DFT code, r²SCAN single point with band energies (12 atoms, 72 k-points, bands at 4 k-points): 14 s on 4 vCPUs (AMD EPYC).", "Our DFT code, r²SCAN DFPT Γ-point phonons, permittivity and Born charges with their ground state (12 atoms, 96 k-points, 288-point k-mesh for the density and further k-points of its own for the field's response): 4.4 min on 16 vCPUs (AMD EPYC).", "pydefect, finite-size charge corrections, 14 runs: 2 to 3 s each on 4 vCPUs (Intel Xeon), summing to 29 s.", "Its runs, timed or not, include those on the perfect crystal, and any on an element, but not those behind its hull of competing phases."]}}